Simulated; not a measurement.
{"material": "SrGe on 3C-SiC(001)", "family": "contacts to silicon carbide", "design": {"semiconductor": "3C-SiC", "face": "(001)", "contact": "SrGe"}, "name": "SrGe on 3C-SiC(001)", "semiconductor": "3C-SiC", "semiconductor_face": "(001)", "contact": "SrGe", "contact_structure": "relaxed from COD 2311053", "contact_space_group": "Cmcm", "spin": "none, so any magnetic order is left out", "terminating_element": null, "segregated_element": null, "method": "Periodic cells of alternating semiconductor and contact, each with two interfaces and its own orientation of the contact, which takes the strain. The learned potential PET-MAD chose each cell's endings and arrangement. Our DFT code then relaxed all but the semiconductor's middle in r²SCAN (PAW, 480 eV). A barrier joins r²SCAN's Fermi level to the bulk's HSE06 band edges through the electrostatic potential in that middle, with spin–orbit coupling in the valence edge. It and the interface energy are means of the cell's two interfaces. The interface energy is against the bulk semiconductor and the strained contact, whose strain energy is the learned potential's, at the chemical potentials given, which are in the middle of any range that is left free, and against the pure element for any added atoms. That with no reservoir has each cell at the potentials that favour it least, of those that the two crystals allow. A relaxation has settled once its forces are under 0.12 eV/Å and the next step promises under 0.03 eV, or once they are under 0.35 eV/Å and two steps have gained under 0.03 eV.", "check_against_measurements": {"summary": "This method failed its comparison with measurements on such contacts. Against 8 published barriers of cleanly laid or reacted contacts on bare 6H-SiC, it was 0.39 eV off (root mean square), and 0.18 eV too high on average. Seven more, on oxygen-covered 3C-SiC, were 0.71 eV too low. Over all 15, the difference between two contacts was 0.51 eV off, which is worse than the 0.41 eV of predicting none, and had the right sign in only 12 of 23 pairs that differ by 0.2 eV or more. Most compounds, and interface energies, are unchecked. The calculated gaps are 0.11 to 0.14 eV under the measured ones in Hara's thesis (Kyoto University). So these values are this method's, and aren't known to be a real contact's.", "properties": {}}, "notes": ["every interface is clean and at 0 K; the search lets the outer 3 to 4 Å of each crystal mix, which for a reactive metal can take up most or all of the contact, as that may be only 11 Å thick", "the search is short and can miss the lowest arrangement, and the barriers have no image lowering or band bending", "the k-mesh is shifted to leave out the zone's centre, so states at a band's very edge aren't sampled; a negative barrier means that the Fermi level lies in the band, and its size is rough", "VASP supplied the band edges' small steps from the k-mesh to the true extrema, and the spin–orbit shift"], "caution": "Some of these results are doubtful; see the notes after them.", "electron_barrier_eV": 0.23, "hole_barrier_eV": 2.0, "hse06_band_gap_eV": 2.22, "interface_energy_J_per_m2": 1.79, "interface_energy_with_no_reservoir_J_per_m2": 2.2, "values_are": "means over the cells", "cells_without_a_result": 0, "barrier_standard_error_eV": 0.19, "barrier_standard_error_is": "from these cells' scatter", "chemical_potentials_against_the_elements_eV": {"Si": -0.36, "C": -0.36, "Sr": -0.73, "Ge": -0.73}, "cells": [{"contact_face": "(110)", "contact_strains_percent": [-0.5, -2.0], "area_angstrom2": 75.8, "formula": "C80Ge15Si89Sr18", "electron_barrier_eV": 0.11, "hole_barrier_eV": 2.11, "interface_energy_J_per_m2": 1.68, "rough_electron_barriers_at_the_semiconductors_upper_and_lower_faces_from_the_field_in_its_middle_eV": [0.69, -0.47], "k_mesh": [4, 2, 1], "largest_force_eV_per_angstrom": 0.058, "relaxation_settled": true, "thickest_mixed_layer_angstrom": 0.0, "contact_atoms": 33, "contact_atoms_over_3.6_angstrom_from_the_semiconductors": 20, "structure_from_the_learned_potential": {"lattice_angstrom": [[6.157, 0.0, 0.0], [0.0, 12.314, 0.0], [-2.741, -4.269, 36.894]], "species": ["Sr", "Sr", "Sr", "Sr", "Sr", "Sr", "Ge", "Ge", "Ge", "Si", "Si", "Si", "Si", "Si", "Si", "Si", "Si", "Si", "C", "C", "C", "C", "C", "C", "C", "C", "Si", "Si", "Si", "Si", "Si", "Si", "Si", "Si", "C", "C", "C", "C", "C", "C", "C", "C", "Si", "Si", "Si", "Si", "Si", "Si", "Si", "Si", "C", "C", "C", "C", "C", "C", "C", "C", "Si", "Si", "Si", "Si", "Si", "Si", "Si", "Si", "C", "C", "C", "C", "C", "C", "C", "C", "Si", "Si", "Si", "Si", "Si", "Si", "Si", "Si", "C", "C", "C", "C", "C", "C", "C", "C", "Si", "Si", "Si", "Si", "Si", "Si", "Si", "Si", "C", "C", "C", "C", "C", "C", "C", "C", "Si", "Si", "Si", "Si", "Si", "Si", "Si", "Si", "C", "C", "C", "C", "C", "C", "C", "C", "Si", "Si", "Si", "Si", "Si", "Si", "Si", "Si", "C", "C", "C", "C", "C", "C", "C", "C", "Si", "Si", "Si", "Si", "Si", "Si", "Si", "Si", "C", "C", "C", "C", "C", "C", "C", "C", "Si", "Si", "Si", "Si", "Si", "Si", "Si", "Si", "C", "C", "C", "C", "C", "C", "C", "C", "Si", "Si", "Si", "Si", "Si", "Si", "Si", "Si", "Sr", "Sr", "Sr", "Sr", "Sr", "Sr", "Ge", "Ge", "Ge", "Ge", "Ge", "Ge", "Sr", "Sr", "Sr", "Sr", "Sr", "Sr", "Ge", "Ge", "Ge", "Ge", "Ge", "Ge"], "cartesian_positions_angstrom": [[6.082, 1.154, -14.944], [6.075, 5.329, -14.939], [6.042, 9.365, -14.726], [3.093, 7.258, -13.303], [3.102, 11.531, -13.253], [3.168, 3.195, -13.111], [0.004, 7.392, -12.155], [0.006, 11.152, -12.121], [-0.002, 4.758, -12.037], [6.153, 1.369, -11.975], [4.398, 7.677, -10.356], [1.759, 7.676, -10.355], [4.392, 10.813, -10.345], [1.765, 10.813, -10.344], [1.746, 1.535, -10.319], [1.768, 4.625, -10.318], [4.39, 4.627, -10.315], [4.411, 1.534, -10.317], [4.599, 9.242, -9.313], [1.558, 9.241, -9.313], [1.566, 3.082, -9.259], [1.57, 6.161, -9.252], [4.588, 3.082, -9.256], [4.585, 6.164, -9.251], [1.572, 0.006, -9.24], [4.583, 12.319, -9.238], [0.0, 9.241, -8.225], [-0.0, 6.16, -8.197], [-0.0, 3.081, -8.196], [6.157, 0.006, -8.192], [3.079, 9.24, -8.161], [3.078, 3.081, -8.122], [3.078, 6.163, -8.12], [3.078, 12.318, -8.111], [-0.001, 7.706, -7.121], [6.156, 10.772, -7.118], [-0.001, 4.621, -7.106], [-0.001, 1.543, -7.102], [3.078, 7.711, -7.072], [3.077, 10.766, -7.069], [3.078, 4.622, -7.058], [3.077, 1.545, -7.053], [4.627, 7.704, -5.993], [1.529, 7.704, -5.993], [1.529, 10.77, -5.991], [4.626, 10.771, -5.992], [4.626, 4.621, -5.985], [1.53, 4.621, -5.985], [1.529, 1.542, -5.983], [4.626, 1.542, -5.983], [1.534, -0.002, -4.906], [1.534, 3.081, -4.901], [1.535, 6.163, -4.906], [1.534, 9.236, -4.903], [4.622, -0.002, -4.906], [4.622, 3.081, -4.901], [4.622, 6.163, -4.906], [4.622, 9.237, -4.903], [3.079, 9.236, -3.81], [3.079, 0.0, -3.81], [3.079, 3.079, -3.81], [3.079, 6.157, -3.81], [6.157, 9.236, -3.81], [6.157, 0.0, -3.81], [6.157, 3.079, -3.81], [0.0, 6.157, -3.81], [3.079, 10.775, -2.721], [3.079, 1.539, -2.721], [3.079, 4.618, -2.721], [3.079, 7.696, -2.721], [6.157, 10.775, -2.721], [6.157, 1.539, -2.721], [6.157, 4.618, -2.721], [0.0, 7.696, -2.721], [4.618, 7.696, -1.633], [4.618, 10.775, -1.633], [4.618, 1.539, -1.633], [4.618, 4.618, -1.633], [1.539, 7.696, -1.633], [1.539, 10.775, -1.633], [1.539, 1.539, -1.633], [1.539, 4.618, -1.633], [4.618, 9.236, -0.544], [4.618, 0.0, -0.544], [4.618, 3.079, -0.544], [4.618, 6.157, -0.544], [1.539, 9.236, -0.544], [1.539, 0.0, -0.544], [1.539, 3.079, -0.544], [1.539, 6.157, -0.544], [0.0, 6.157, 0.544], [0.0, 9.236, 0.544], [0.0, 0.0, 0.544], [0.0, 3.079, 0.544], [3.079, 6.157, 0.544], [3.079, 9.236, 0.544], [3.079, 0.0, 0.544], [3.079, 3.079, 0.544], [0.0, 7.696, 1.633], [0.0, 10.775, 1.633], [0.0, 1.539, 1.633], [0.0, 4.618, 1.633], [3.079, 7.696, 1.633], [3.079, 10.775, 1.633], [3.079, 1.539, 1.633], [3.079, 4.618, 1.633], [1.539, 4.618, 2.721], [1.539, 7.696, 2.721], [1.539, 10.775, 2.721], [1.539, 1.539, 2.721], [4.618, 4.618, 2.721], [4.618, 7.696, 2.721], [4.618, 10.775, 2.721], [4.618, 1.539, 2.721], [1.539, 6.157, 3.81], [1.539, 9.236, 3.81], [1.539, 0.0, 3.81], [1.539, 3.079, 3.81], [4.618, 6.157, 3.81], [4.618, 9.236, 3.81], [4.618, 0.0, 3.81], [4.618, 3.079, 3.81], [3.079, 3.077, 4.898], [3.079, 6.159, 4.903], [3.079, 9.234, 4.9], [3.079, -0.007, 4.903], [6.157, 3.077, 4.892], [6.157, 6.16, 4.898], [6.157, 9.234, 4.896], [0.0, -0.007, 4.898], [6.158, 1.537, 5.977], [6.157, 4.616, 5.978], [3.079, 1.537, 5.989], [3.079, 4.615, 5.99], [6.157, 7.704, 5.991], [6.157, 10.763, 5.992], [3.079, 10.764, 6.001], [3.078, 7.702, 6.0], [1.532, 1.536, 7.068], [1.532, 4.613, 7.068], [4.627, 4.612, 7.069], [4.627, 1.537, 7.068], [1.534, 7.707, 7.088], [4.623, 7.706, 7.088], [1.534, 10.756, 7.089], [4.623, 10.757, 7.089], [1.528, 6.157, 8.152], [1.528, 12.306, 8.152], [4.628, 12.307, 8.154], [4.629, 6.156, 8.153], [1.525, 3.074, 8.162], [4.638, 3.074, 8.165], [1.536, 9.231, 8.221], [4.618, 9.231, 8.22], [3.078, 6.158, 9.201], [3.077, 12.301, 9.202], [3.081, 3.074, 9.208], [6.157, -0.0, 9.25], [6.157, 6.146, 9.25], [0.006, 3.073, 9.291], [3.078, 9.231, 9.324], [6.155, 9.231, 9.328], [3.08, 1.539, 10.249], [3.079, 4.607, 10.25], [3.071, 10.805, 10.355], [3.073, 7.655, 10.355], [0.007, 1.534, 10.369], [0.006, 4.613, 10.369], [6.156, 7.672, 10.387], [6.154, 10.789, 10.388], [4.549, 1.32, 11.366], [4.548, 4.821, 11.373], [1.62, 1.319, 11.378], [1.619, 4.82, 11.385], [4.597, 7.338, 11.433], [1.553, 7.349, 11.438], [4.593, 11.117, 11.44], [1.553, 11.107, 11.445], [6.106, 9.227, 13.407], [6.141, 0.878, 13.723], [6.14, 5.266, 13.726], [3.161, 3.069, 13.894], [3.099, 7.122, 14.314], [3.098, 11.329, 14.323], [6.002, 3.073, 15.958], [6.029, 11.22, 16.033], [6.021, 7.231, 16.04], [4.443, 9.224, 16.437], [4.447, 5.108, 16.462], [4.449, 1.042, 16.461], [1.492, 5.11, 17.765], [1.509, 9.216, 17.817], [1.487, 1.037, 17.77], [4.78, 7.147, 19.019], [4.782, 11.284, 18.978], [4.781, 3.087, 19.012], [1.654, 7.135, 20.34], [1.67, 11.286, 20.324], [1.641, 3.096, 20.315], [0.176, 5.123, 21.099], [0.208, 9.247, 21.049], [0.204, 0.99, 21.047]]}, "structure_relaxed_in_r2scan": {"lattice_angstrom": [[6.157, 0.0, 0.0], [0.0, 12.314, 0.0], [-2.773, -4.229, 37.021]], "species": ["Sr", "Sr", "Sr", "Sr", "Sr", "Sr", "Ge", "Ge", "Ge", "Si", "Si", "Si", "Si", "Si", "Si", "Si", "Si", "Si", "C", "C", "C", "C", "C", "C", "C", "C", "Si", "Si", "Si", "Si", "Si", "Si", "Si", "Si", "C", "C", "C", "C", "C", "C", "C", "C", "Si", "Si", "Si", "Si", "Si", "Si", "Si", "Si", "C", "C", "C", "C", "C", "C", "C", "C", "Si", "Si", "Si", "Si", "Si", "Si", "Si", "Si", "C", "C", "C", "C", "C", "C", "C", "C", "Si", "Si", "Si", "Si", "Si", "Si", "Si", "Si", "C", "C", "C", "C", "C", "C", "C", "C", "Si", "Si", "Si", "Si", "Si", "Si", "Si", "Si", "C", "C", "C", "C", "C", "C", "C", "C", "Si", "Si", "Si", "Si", "Si", "Si", "Si", "Si", "C", "C", "C", "C", "C", "C", "C", "C", "Si", "Si", "Si", "Si", "Si", "Si", "Si", "Si", "C", "C", "C", "C", "C", "C", "C", "C", "Si", "Si", "Si", "Si", "Si", "Si", "Si", "Si", "C", "C", "C", "C", "C", "C", "C", "C", "Si", "Si", "Si", "Si", "Si", "Si", "Si", "Si", "C", "C", "C", "C", "C", "C", "C", "C", "Si", "Si", "Si", "Si", "Si", "Si", "Si", "Si", "Sr", "Sr", "Sr", "Sr", "Sr", "Sr", "Ge", "Ge", "Ge", "Ge", "Ge", "Ge", "Sr", "Sr", "Sr", "Sr", "Sr", "Sr", "Ge", "Ge", "Ge", "Ge", "Ge", "Ge"], "cartesian_positions_angstrom": [[6.164, 1.078, -15.015], [6.157, 5.329, -15.024], [6.079, 9.333, -14.773], [3.139, 7.243, -13.377], [3.146, 11.466, -13.346], [3.3, 3.168, -13.214], [0.011, 7.378, -12.142], [0.007, 11.152, -12.126], [-0.01, 4.762, -12.075], [6.133, 1.365, -12.016], [4.428, 7.67, -10.369], [1.732, 7.671, -10.371], [4.425, 10.811, -10.361], [1.734, 10.81, -10.365], [1.718, 1.54, -10.351], [1.739, 4.616, -10.346], [4.413, 4.621, -10.333], [4.425, 1.534, -10.335], [4.598, 9.238, -9.316], [1.558, 9.238, -9.319], [1.559, 3.079, -9.262], [1.57, 6.154, -9.261], [4.588, 3.079, -9.255], [4.584, 6.157, -9.253], [1.57, 0.009, -9.252], [4.581, 12.319, -9.242], [0.0, 9.238, -8.23], [-0.0, 6.154, -8.202], [-0.003, 3.079, -8.194], [6.156, 0.005, -8.196], [3.078, 9.238, -8.17], [3.073, 3.078, -8.128], [3.076, 6.158, -8.129], [3.074, 12.318, -8.123], [-0.0, 7.703, -7.12], [6.156, 10.77, -7.118], [-0.001, 4.619, -7.102], [-0.002, 1.541, -7.099], [3.077, 7.707, -7.078], [3.076, 10.766, -7.075], [3.076, 4.619, -7.058], [3.076, 1.542, -7.055], [4.625, 7.703, -5.997], [1.53, 7.703, -5.996], [1.53, 10.77, -5.994], [4.625, 10.77, -5.995], [4.625, 4.62, -5.986], [1.529, 4.62, -5.985], [1.529, 1.54, -5.983], [4.624, 1.54, -5.984], [1.535, -0.004, -4.908], [1.534, 3.08, -4.903], [1.535, 6.162, -4.909], [1.534, 9.236, -4.906], [4.622, -0.004, -4.908], [4.622, 3.08, -4.903], [4.622, 6.162, -4.909], [4.622, 9.236, -4.907], [3.079, 9.236, -3.81], [3.079, 0.0, -3.81], [3.079, 3.079, -3.81], [3.079, 6.157, -3.81], [6.157, 9.236, -3.81], [6.157, 0.0, -3.81], [6.157, 3.079, -3.81], [0.0, 6.157, -3.81], [3.079, 10.775, -2.721], [3.079, 1.539, -2.721], [3.079, 4.618, -2.721], [3.079, 7.696, -2.721], [6.157, 10.775, -2.721], [6.157, 1.539, -2.721], [6.157, 4.618, -2.721], [0.0, 7.696, -2.721], [4.618, 7.696, -1.633], [4.618, 10.775, -1.633], [4.618, 1.539, -1.633], [4.618, 4.618, -1.633], [1.539, 7.696, -1.633], [1.539, 10.775, -1.633], [1.539, 1.539, -1.633], [1.539, 4.618, -1.633], [4.618, 9.236, -0.544], [4.618, 0.0, -0.544], [4.618, 3.079, -0.544], [4.618, 6.157, -0.544], [1.539, 9.236, -0.544], [1.539, 0.0, -0.544], [1.539, 3.079, -0.544], [1.539, 6.157, -0.544], [0.0, 6.157, 0.544], [0.0, 9.236, 0.544], [0.0, 0.0, 0.544], [0.0, 3.079, 0.544], [3.079, 6.157, 0.544], [3.079, 9.236, 0.544], [3.079, 0.0, 0.544], [3.079, 3.079, 0.544], [0.0, 7.696, 1.633], [0.0, 10.775, 1.633], [0.0, 1.539, 1.633], [0.0, 4.618, 1.633], [3.079, 7.696, 1.633], [3.079, 10.775, 1.633], [3.079, 1.539, 1.633], [3.079, 4.618, 1.633], [1.539, 4.618, 2.721], [1.539, 7.696, 2.721], [1.539, 10.775, 2.721], [1.539, 1.539, 2.721], [4.618, 4.618, 2.721], [4.618, 7.696, 2.721], [4.618, 10.775, 2.721], [4.618, 1.539, 2.721], [1.539, 6.157, 3.81], [1.539, 9.236, 3.81], [1.539, 0.0, 3.81], [1.539, 3.079, 3.81], [4.618, 6.157, 3.81], [4.618, 9.236, 3.81], [4.618, 0.0, 3.81], [4.618, 3.079, 3.81], [3.079, 3.078, 4.904], [3.079, 6.161, 4.909], [3.079, 9.235, 4.906], [3.079, -0.005, 4.91], [6.157, 3.078, 4.897], [6.157, 6.163, 4.905], [6.157, 9.236, 4.901], [0.0, -0.006, 4.905], [6.158, 1.538, 5.976], [6.158, 4.618, 5.976], [3.08, 1.54, 5.99], [3.08, 4.617, 5.99], [6.158, 7.707, 5.992], [6.158, 10.763, 5.992], [3.079, 10.766, 5.999], [3.079, 7.704, 5.999], [1.532, 1.539, 7.075], [1.532, 4.618, 7.075], [4.63, 4.618, 7.076], [4.63, 1.538, 7.076], [1.535, 7.71, 7.095], [4.623, 7.71, 7.096], [1.535, 10.761, 7.095], [4.623, 10.761, 7.096], [1.529, 6.16, 8.151], [1.529, 12.31, 8.15], [4.632, 12.31, 8.154], [4.632, 6.161, 8.154], [1.527, 3.078, 8.16], [4.64, 3.078, 8.16], [1.538, 9.235, 8.216], [4.619, 9.235, 8.216], [3.079, 6.162, 9.212], [3.078, 12.307, 9.212], [3.084, 3.078, 9.21], [6.161, -0.002, 9.271], [6.161, 6.158, 9.271], [0.007, 3.078, 9.296], [3.078, 9.235, 9.332], [6.156, 9.235, 9.33], [3.084, 1.544, 10.249], [3.084, 4.611, 10.249], [3.074, 10.818, 10.36], [3.074, 7.652, 10.36], [0.012, 1.534, 10.376], [0.012, 4.622, 10.376], [6.158, 7.681, 10.4], [6.157, 10.79, 10.4], [4.551, 1.387, 11.386], [4.551, 4.768, 11.388], [1.627, 1.409, 11.396], [1.627, 4.746, 11.397], [4.598, 7.381, 11.457], [1.554, 7.408, 11.466], [4.597, 11.088, 11.459], [1.554, 11.061, 11.467], [6.093, 9.232, 13.442], [6.152, 0.874, 13.725], [6.153, 5.27, 13.73], [3.186, 3.073, 13.858], [3.092, 7.174, 14.287], [3.089, 11.282, 14.294], [5.932, 3.07, 15.996], [5.989, 11.231, 16.062], [5.976, 7.224, 16.066], [4.429, 9.228, 16.482], [4.392, 5.125, 16.456], [4.401, 1.017, 16.454], [1.461, 5.11, 17.799], [1.505, 9.214, 17.85], [1.476, 1.043, 17.797], [4.761, 7.155, 19.067], [4.768, 11.283, 19.039], [4.76, 3.086, 19.041], [1.641, 7.141, 20.407], [1.727, 11.283, 20.374], [1.626, 3.096, 20.385], [0.128, 5.127, 21.172], [0.251, 9.249, 21.102], [0.243, 0.99, 21.097]]}}, {"contact_face": "(111)", "contact_strains_percent": [4.6, -4.1], "area_angstrom2": 75.8, "formula": "C72Ge19Si81Sr19", "electron_barrier_eV": 0.09, "hole_barrier_eV": 2.13, "interface_energy_J_per_m2": 1.78, "k_mesh": [4, 2, 1], "largest_force_eV_per_angstrom": 0.095, "relaxation_settled": true, "thickest_mixed_layer_angstrom": 0.2, "contact_atoms": 38, "contact_atoms_over_3.6_angstrom_from_the_semiconductors": 23, "structure_from_the_learned_potential": {"lattice_angstrom": [[-6.157, 0.0, 0.0], [-3.079, -12.314, 0.0], [1.961, -0.03, 37.363]], "species": ["Sr", "Sr", "Ge", "Ge", "Sr", "Sr", "Sr", "Sr", "Ge", "Ge", "Ge", "Ge", "Si", "Si", "Si", "Si", "Si", "Si", "Si", "Si", "C", "C", "C", "C", "C", "C", "C", "C", "Si", "Si", "Si", "Si", "Si", "Si", "Si", "Si", "C", "C", "C", "C", "C", "C", "C", "C", "Si", "Si", "Si", "Si", "Si", "Si", "Si", "Si", "C", "C", "C", "C", "C", "C", "C", "C", "Si", "Si", "Si", "Si", "Si", "Si", "Si", "Si", "C", "C", "C", "C", "C", "C", "C", "C", "Si", "Si", "Si", "Si", "Si", "Si", "Si", "Si", "C", "C", "C", "C", "C", "C", "C", "C", "Si", "Si", "Si", "Si", "Si", "Si", "Si", "Si", "C", "C", "C", "C", "C", "C", "C", "C", "Si", "Si", "Si", "Si", "Si", "Si", "Si", "Si", "C", "C", "C", "C", "C", "C", "C", "C", "Si", "Si", "Si", "Si", "Si", "Si", "Si", "Si", "C", "C", "C", "C", "C", "C", "C", "C", "Si", "Si", "Si", "Si", "Si", "Si", "Si", "Si", "C", "C", "C", "C", "C", "C", "C", "C", "Si", "Si", "Si", "Si", "Si", "Si", "Si", "Si", "Ge", "Ge", "Si", "Sr", "Ge", "Sr", "Sr", "Ge", "Sr", "Sr", "Sr", "Ge", "Ge", "Ge", "Sr", "Ge", "Ge", "Sr", "Sr", "Sr", "Sr", "Ge", "Ge", "Ge", "Ge", "Sr", "Sr"], "cartesian_positions_angstrom": [[-5.832, -5.293, -15.661], [-4.041, -11.131, -16.19], [-2.746, -5.856, -15.866], [-7.19, -11.85, -16.044], [-2.933, -4.357, -13.098], [-3.264, -7.967, -13.425], [-6.341, -10.798, -13.182], [-5.944, -1.42, -13.363], [-3.023, -1.456, -12.171], [-6.194, -7.445, -12.159], [-3.179, -10.805, -12.181], [-6.087, -4.829, -12.129], [-1.32, -1.535, -10.378], [-4.803, -1.538, -10.376], [-4.842, -10.777, -10.36], [-7.529, -10.774, -10.358], [-4.372, -4.624, -10.303], [-7.95, -7.67, -10.355], [-1.733, -4.623, -10.293], [-4.402, -7.679, -10.345], [-4.603, -3.072, -9.264], [-1.52, -3.069, -9.259], [-4.632, -9.225, -9.274], [-7.72, -9.22, -9.28], [-1.543, -0.001, -9.271], [-4.627, 0.0, -9.27], [-4.592, -6.159, -9.242], [-1.555, -6.162, -9.238], [-6.152, -6.16, -8.182], [-6.144, -3.092, -8.168], [-6.171, -9.207, -8.185], [-3.084, -12.297, -8.179], [-3.066, -3.05, -8.166], [-3.082, -0.014, -8.183], [-3.092, -9.249, -8.174], [-3.075, -6.157, -8.119], [-6.163, -10.768, -7.106], [-6.155, -1.537, -7.094], [-6.152, -4.626, -7.085], [-6.161, -7.688, -7.083], [-3.084, -10.772, -7.082], [-3.074, -4.6, -7.074], [-3.077, -1.531, -7.076], [-3.082, -7.709, -7.071], [-7.696, -10.773, -5.996], [-4.62, -1.535, -5.991], [-4.626, -10.772, -5.995], [-1.534, -1.535, -5.991], [-4.616, -4.614, -5.986], [-1.533, -4.614, -5.985], [-7.696, -7.699, -5.984], [-4.623, -7.699, -5.985], [-7.695, -9.237, -4.9], [-1.54, -6.156, -4.901], [-1.537, -3.075, -4.901], [-4.622, -9.237, -4.9], [-4.618, -6.156, -4.901], [-4.619, -3.075, -4.901], [-4.618, 0.003, -4.903], [-1.54, 0.003, -4.903], [-6.157, -12.314, -3.81], [-6.157, -9.236, -3.81], [-6.157, -6.157, -3.81], [-3.079, -12.314, -3.81], [-3.079, -9.236, -3.81], [-3.079, -6.157, -3.81], [-3.079, -3.079, -3.81], [-6.157, -3.079, -3.81], [-6.157, -10.775, -2.721], [-6.157, -7.696, -2.721], [-6.157, -4.618, -2.721], [-3.079, -10.775, -2.721], [-3.079, -7.696, -2.721], [-3.079, -4.618, -2.721], [-3.079, -1.539, -2.721], [-6.157, -1.539, -2.721], [-1.539, -1.539, -1.633], [-4.618, -10.775, -1.633], [-4.618, -7.696, -1.633], [-4.618, -1.539, -1.633], [-7.696, -10.775, -1.633], [-7.696, -7.696, -1.633], [-1.539, -4.618, -1.633], [-4.618, -4.618, -1.633], [-1.539, 0.0, -0.544], [-4.618, -9.236, -0.544], [-4.618, -6.157, -0.544], [-4.618, 0.0, -0.544], [-7.696, -9.236, -0.544], [-1.539, -6.157, -0.544], [-1.539, -3.079, -0.544], [-4.618, -3.079, -0.544], [-6.157, -3.079, 0.544], [-3.079, -12.314, 0.544], [-3.079, -9.236, 0.544], [-3.079, -3.079, 0.544], [-6.157, -12.314, 0.544], [-6.157, -9.236, 0.544], [-6.157, -6.157, 0.544], [-3.079, -6.157, 0.544], [-6.157, -1.539, 1.633], [-3.079, -10.775, 1.633], [-3.079, -7.696, 1.633], [-3.079, -1.539, 1.633], [-6.157, -10.775, 1.633], [-6.157, -7.696, 1.633], [-6.157, -4.618, 1.633], [-3.079, -4.618, 1.633], [-4.618, -4.618, 2.721], [-4.618, -1.539, 2.721], [-7.696, -10.775, 2.721], [-1.539, -4.618, 2.721], [-1.539, -1.539, 2.721], [-4.618, -10.775, 2.721], [-4.618, -7.696, 2.721], [-7.696, -7.696, 2.721], [-4.618, -3.079, 3.81], [-7.696, -12.314, 3.81], [-7.696, -9.236, 3.81], [-1.539, -3.079, 3.81], [-4.618, -12.314, 3.81], [-4.618, -9.236, 3.81], [-4.618, -6.157, 3.81], [-1.539, -6.157, 3.81], [-3.074, -6.154, 4.886], [-3.084, -3.083, 4.885], [-6.163, -12.303, 4.908], [-6.162, -6.155, 4.885], [-6.15, -3.082, 4.885], [-3.072, -12.302, 4.909], [-3.071, -9.253, 4.907], [-6.165, -9.255, 4.905], [-6.176, -7.707, 5.96], [-3.066, -7.704, 5.966], [-3.077, -4.615, 5.974], [-6.155, -4.616, 5.972], [-3.091, -1.538, 5.973], [-6.136, -1.538, 5.973], [-3.064, -10.779, 6.064], [-6.174, -10.779, 6.062], [-4.626, -7.685, 6.995], [-1.535, -1.58, 7.005], [-4.617, -4.606, 7.055], [-1.535, -4.628, 7.054], [-7.696, -7.699, 7.064], [-4.612, -1.535, 7.079], [-4.62, -10.78, 7.142], [-7.696, -10.777, 7.219], [-4.627, -6.156, 8.078], [-1.536, -0.091, 8.114], [-1.528, -3.104, 8.124], [-1.54, -6.154, 8.125], [-4.624, -9.169, 8.134], [-4.612, -3.068, 8.144], [-7.702, -9.214, 8.315], [-4.614, -0.021, 8.357], [-6.141, -6.299, 9.172], [-3.103, -6.35, 9.161], [-6.152, -2.905, 9.21], [-3.064, -2.957, 9.21], [-3.168, -8.755, 9.262], [-6.078, -8.768, 9.271], [-6.269, -0.448, 9.284], [-2.956, -0.457, 9.284], [-5.862, -4.593, 11.011], [-3.289, -4.769, 10.975], [-4.598, -11.842, 11.164], [-7.67, -10.845, 11.267], [-4.559, -9.385, 11.278], [-6.938, -7.267, 12.159], [-1.853, -2.393, 12.189], [-7.646, -9.596, 14.348], [-4.58, -10.385, 14.3], [-4.557, -0.726, 15.307], [-3.116, -6.769, 15.308], [-2.908, -3.543, 14.841], [-6.197, -7.623, 15.376], [-1.443, -1.581, 15.51], [-5.942, -4.256, 14.589], [-4.869, -8.707, 17.345], [-6.37, -2.564, 17.537], [-3.312, -3.417, 17.91], [-7.944, -9.512, 17.53], [-4.936, -12.084, 18.197], [-6.546, -5.954, 18.3], [-3.471, -6.789, 18.544], [-4.925, -0.632, 18.508], [-2.158, -7.884, 20.506], [-3.671, -1.577, 20.614], [-0.618, -2.398, 20.736], [-5.226, -8.7, 20.54]]}, "structure_relaxed_in_r2scan": {"lattice_angstrom": [[-6.157, 0.0, 0.0], [-3.079, -12.314, 0.0], [1.906, 0.0, 37.386]], "species": ["Sr", "Sr", "Ge", "Ge", "Sr", "Sr", "Sr", "Sr", "Ge", "Ge", "Ge", "Ge", "Si", "Si", "Si", "Si", "Si", "Si", "Si", "Si", "C", "C", "C", "C", "C", "C", "C", "C", "Si", "Si", "Si", "Si", "Si", "Si", "Si", "Si", "C", "C", "C", "C", "C", "C", "C", "C", "Si", "Si", "Si", "Si", "Si", "Si", "Si", "Si", "C", "C", "C", "C", "C", "C", "C", "C", "Si", "Si", "Si", "Si", "Si", "Si", "Si", "Si", "C", "C", "C", "C", "C", "C", "C", "C", "Si", "Si", "Si", "Si", "Si", "Si", "Si", "Si", "C", "C", "C", "C", "C", "C", "C", "C", "Si", "Si", "Si", "Si", "Si", "Si", "Si", "Si", "C", "C", "C", "C", "C", "C", "C", "C", "Si", "Si", "Si", "Si", "Si", "Si", "Si", "Si", "C", "C", "C", "C", "C", "C", "C", "C", "Si", "Si", "Si", "Si", "Si", "Si", "Si", "Si", "C", "C", "C", "C", "C", "C", "C", "C", "Si", "Si", "Si", "Si", "Si", "Si", "Si", "Si", "C", "C", "C", "C", "C", "C", "C", "C", "Si", "Si", "Si", "Si", "Si", "Si", "Si", "Si", "Ge", "Ge", "Si", "Sr", "Ge", "Sr", "Sr", "Ge", "Sr", "Sr", "Sr", "Ge", "Ge", "Ge", "Sr", "Ge", "Ge", "Sr", "Sr", "Sr", "Sr", "Ge", "Ge", "Ge", "Ge", "Sr", "Sr"], "cartesian_positions_angstrom": [[-5.813, -5.327, -15.717], [-4.004, -11.142, -16.219], [-2.735, -5.854, -15.87], [-7.13, -11.845, -16.064], [-2.911, -4.344, -13.144], [-3.299, -7.974, -13.519], [-6.343, -10.776, -13.216], [-5.912, -1.455, -13.396], [-3.034, -1.401, -12.144], [-6.192, -7.452, -12.154], [-3.172, -10.836, -12.158], [-6.088, -4.85, -12.119], [-1.343, -1.533, -10.382], [-4.786, -1.541, -10.376], [-4.825, -10.782, -10.366], [-7.551, -10.777, -10.365], [-4.407, -4.625, -10.305], [-7.918, -7.678, -10.358], [-1.709, -4.621, -10.296], [-4.427, -7.682, -10.351], [-4.608, -3.074, -9.259], [-1.524, -3.069, -9.259], [-4.631, -9.229, -9.28], [-7.716, -9.225, -9.282], [-1.544, -0.001, -9.27], [-4.629, -0.001, -9.27], [-4.592, -6.16, -9.241], [-1.558, -6.162, -9.243], [-6.154, -6.161, -8.182], [-6.148, -3.098, -8.166], [-6.169, -9.206, -8.187], [-3.086, -12.295, -8.181], [-3.07, -3.051, -8.167], [-3.084, -0.018, -8.185], [-3.092, -9.253, -8.179], [-3.077, -6.158, -8.123], [-6.163, -10.768, -7.105], [-6.156, -1.538, -7.092], [-6.154, -4.628, -7.078], [-6.161, -7.688, -7.079], [-3.084, -10.772, -7.077], [-3.074, -4.602, -7.071], [-3.08, -1.533, -7.07], [-3.081, -7.71, -7.071], [-7.695, -10.773, -5.998], [-4.623, -1.536, -5.991], [-4.627, -10.772, -5.998], [-1.534, -1.536, -5.992], [-4.617, -4.616, -5.986], [-1.536, -4.616, -5.985], [-7.698, -7.699, -5.986], [-4.622, -7.699, -5.986], [-7.694, -9.237, -4.899], [-1.54, -6.157, -4.898], [-1.536, -3.076, -4.899], [-4.622, -9.237, -4.9], [-4.617, -6.157, -4.899], [-4.62, -3.077, -4.899], [-4.618, 0.003, -4.902], [-1.54, 0.003, -4.902], [-6.157, -12.314, -3.81], [-6.157, -9.236, -3.81], [-6.157, -6.157, -3.81], [-3.079, -12.314, -3.81], [-3.079, -9.236, -3.81], [-3.079, -6.157, -3.81], [-3.079, -3.079, -3.81], [-6.157, -3.079, -3.81], [-6.157, -10.775, -2.721], [-6.157, -7.696, -2.721], [-6.157, -4.618, -2.721], [-3.079, -10.775, -2.721], [-3.079, -7.696, -2.721], [-3.079, -4.618, -2.721], [-3.079, -1.539, -2.721], [-6.157, -1.539, -2.721], [-1.539, -1.539, -1.633], [-4.618, -10.775, -1.633], [-4.618, -7.696, -1.633], [-4.618, -1.539, -1.633], [-7.696, -10.775, -1.633], [-7.696, -7.696, -1.633], [-1.539, -4.618, -1.633], [-4.618, -4.618, -1.633], [-1.539, 0.0, -0.544], [-4.618, -9.236, -0.544], [-4.618, -6.157, -0.544], [-4.618, 0.0, -0.544], [-7.696, -9.236, -0.544], [-1.539, -6.157, -0.544], [-1.539, -3.079, -0.544], [-4.618, -3.079, -0.544], [-6.157, -3.079, 0.544], [-3.079, -12.314, 0.544], [-3.079, -9.236, 0.544], [-3.079, -3.079, 0.544], [-6.157, -12.314, 0.544], [-6.157, -9.236, 0.544], [-6.157, -6.157, 0.544], [-3.079, -6.157, 0.544], [-6.157, -1.539, 1.633], [-3.079, -10.775, 1.633], [-3.079, -7.696, 1.633], [-3.079, -1.539, 1.633], [-6.157, -10.775, 1.633], [-6.157, -7.696, 1.633], [-6.157, -4.618, 1.633], [-3.079, -4.618, 1.633], [-4.618, -4.618, 2.721], [-4.618, -1.539, 2.721], [-7.696, -10.775, 2.721], [-1.539, -4.618, 2.721], [-1.539, -1.539, 2.721], [-4.618, -10.775, 2.721], [-4.618, -7.696, 2.721], [-7.696, -7.696, 2.721], [-4.618, -3.079, 3.81], [-7.696, -12.314, 3.81], [-7.696, -9.236, 3.81], [-1.539, -3.079, 3.81], [-4.618, -12.314, 3.81], [-4.618, -9.236, 3.81], [-4.618, -6.157, 3.81], [-1.539, -6.157, 3.81], [-3.074, -6.152, 4.891], [-3.086, -3.082, 4.89], [-6.164, -12.302, 4.914], [-6.164, -6.153, 4.89], [-6.149, -3.081, 4.89], [-3.072, -12.301, 4.915], [-3.072, -9.251, 4.913], [-6.167, -9.253, 4.91], [-6.179, -7.706, 5.955], [-3.07, -7.701, 5.963], [-3.079, -4.614, 5.973], [-6.157, -4.614, 5.971], [-3.094, -1.536, 5.968], [-6.137, -1.536, 5.97], [-3.067, -10.777, 6.062], [-6.177, -10.778, 6.058], [-4.63, -7.682, 6.995], [-1.538, -1.571, 7.005], [-4.62, -4.609, 7.062], [-1.538, -4.622, 7.061], [-7.699, -7.695, 7.069], [-4.613, -1.536, 7.089], [-4.625, -10.776, 7.15], [-7.699, -10.777, 7.226], [-4.631, -6.161, 8.077], [-1.54, -0.082, 8.116], [-1.532, -3.091, 8.114], [-1.542, -6.15, 8.115], [-4.633, -9.162, 8.133], [-4.613, -3.073, 8.137], [-7.708, -9.205, 8.308], [-4.617, -0.029, 8.352], [-6.152, -6.303, 9.182], [-3.101, -6.347, 9.172], [-6.154, -2.898, 9.214], [-3.068, -2.956, 9.218], [-3.177, -8.777, 9.28], [-6.086, -8.801, 9.294], [-6.28, -0.427, 9.304], [-2.954, -0.424, 9.308], [-5.868, -4.59, 11.007], [-3.272, -4.774, 11.002], [-4.582, -11.863, 11.226], [-7.661, -10.911, 11.332], [-4.529, -9.4, 11.309], [-6.868, -7.304, 12.17], [-1.856, -2.394, 12.235], [-7.602, -9.576, 14.344], [-4.541, -10.389, 14.309], [-4.529, -0.7, 15.274], [-3.086, -6.756, 15.313], [-2.861, -3.563, 14.879], [-6.181, -7.602, 15.388], [-1.44, -1.578, 15.533], [-5.895, -4.261, 14.59], [-4.857, -8.698, 17.337], [-6.356, -2.549, 17.526], [-3.296, -3.406, 17.936], [-7.932, -9.484, 17.536], [-4.925, -12.074, 18.198], [-6.548, -5.944, 18.286], [-3.473, -6.781, 18.564], [-4.906, -0.632, 18.525], [-2.153, -7.885, 20.525], [-3.655, -1.567, 20.648], [-0.605, -2.399, 20.719], [-5.236, -8.697, 20.525]]}}, {"contact_face": "(130)", "contact_strains_percent": [4.0, -5.5], "area_angstrom2": 75.8, "formula": "C72Ge20Si80Sr20", "electron_barrier_eV": 0.79, "hole_barrier_eV": 1.43, "interface_energy_J_per_m2": 1.78, "k_mesh": [4, 4, 1], "largest_force_eV_per_angstrom": 0.052, "relaxation_settled": true, "thickest_mixed_layer_angstrom": 0.0, "contact_atoms": 40, "contact_atoms_over_3.6_angstrom_from_the_semiconductors": 28, "structure_from_the_learned_potential": {"lattice_angstrom": [[6.157, 6.157, 0.0], [-6.157, 6.157, 0.0], [1.167, 1.893, 36.869]], "species": ["Ge", "Ge", "Ge", "Ge", "Sr", "Sr", "Sr", "Sr", "Ge", "Ge", "Si", "Si", "Si", "Si", "Si", "Si", "Si", "Si", "C", "C", "C", "C", "C", "C", "C", "C", "Si", "Si", "Si", "Si", "Si", "Si", "Si", "Si", "C", "C", "C", "C", "C", "C", "C", "C", "Si", "Si", "Si", "Si", "Si", "Si", "Si", "Si", "C", "C", "C", "C", "C", "C", "C", "C", "Si", "Si", "Si", "Si", "Si", "Si", "Si", "Si", "C", "C", "C", "C", "C", "C", "C", "C", "Si", "Si", "Si", "Si", "Si", "Si", "Si", "Si", "C", "C", "C", "C", "C", "C", "C", "C", "Si", "Si", "Si", "Si", "Si", "Si", "Si", "Si", "C", "C", "C", "C", "C", "C", "C", "C", "Si", "Si", "Si", "Si", "Si", "Si", "Si", "Si", "C", "C", "C", "C", "C", "C", "C", "C", "Si", "Si", "Si", "Si", "Si", "Si", "Si", "Si", "C", "C", "C", "C", "C", "C", "C", "C", "Si", "Si", "Si", "Si", "Si", "Si", "Si", "Si", "C", "C", "C", "C", "C", "C", "C", "C", "Si", "Si", "Si", "Si", "Si", "Si", "Si", "Si", "Ge", "Ge", "Sr", "Sr", "Sr", "Sr", "Ge", "Ge", "Ge", "Ge", "Sr", "Sr", "Sr", "Sr", "Ge", "Ge", "Ge", "Ge", "Sr", "Sr", "Sr", "Sr", "Ge", "Ge", "Ge", "Ge", "Sr", "Sr", "Sr", "Sr"], "cartesian_positions_angstrom": [[-4.052, 4.556, -15.352], [-0.973, 7.634, -15.352], [3.535, 6.224, -13.679], [0.457, 3.146, -13.679], [-0.284, 10.086, -13.121], [-3.363, 7.008, -13.121], [-2.712, 3.101, -12.716], [0.366, 6.18, -12.716], [-0.167, 1.219, -12.178], [2.912, 4.298, -12.178], [1.293, 10.773, -10.408], [-1.785, 7.694, -10.408], [1.817, 7.751, -10.374], [-1.261, 4.673, -10.375], [-1.314, 10.753, -10.309], [-4.393, 7.675, -10.309], [4.375, 7.682, -10.282], [1.296, 4.603, -10.283], [-1.531, 3.103, -9.278], [1.547, 6.181, -9.278], [1.546, 9.259, -9.252], [-4.628, 6.143, -9.255], [-1.551, 9.221, -9.255], [-1.533, 6.18, -9.252], [4.606, 6.139, -9.249], [1.527, 3.061, -9.249], [-3.075, 3.115, -8.178], [0.003, 6.195, -8.178], [0.001, 9.219, -8.178], [-3.078, 6.14, -8.178], [3.07, 6.15, -8.167], [-0.009, 3.07, -8.167], [3.077, 3.084, -8.167], [-0.001, 0.006, -8.168], [3.08, 7.709, -7.096], [0.003, 4.63, -7.098], [-0.004, 10.77, -7.091], [-3.082, 7.692, -7.091], [-0.006, 1.539, -7.075], [0.003, 7.704, -7.07], [3.072, 4.618, -7.077], [-3.074, 4.625, -7.07], [1.536, 10.776, -5.991], [-1.533, 4.623, -5.99], [-1.542, 7.698, -5.99], [1.544, 7.702, -5.99], [4.613, 7.698, -5.99], [-1.54, 10.774, -5.991], [-4.617, 7.696, -5.99], [1.535, 4.62, -5.99], [-1.538, 3.081, -4.901], [-1.539, 6.16, -4.899], [-4.62, 6.158, -4.9], [1.538, 3.079, -4.901], [1.54, 6.16, -4.901], [1.54, 9.239, -4.9], [-1.541, 9.236, -4.9], [4.616, 6.158, -4.901], [0.0, 0.0, -3.81], [0.0, 3.079, -3.81], [-3.079, 3.079, -3.81], [-3.079, 6.157, -3.81], [3.079, 3.079, -3.81], [3.079, 6.157, -3.81], [0.0, 6.157, -3.81], [0.0, 9.236, -3.81], [0.0, 1.539, -2.721], [0.0, 4.618, -2.721], [-3.079, 4.618, -2.721], [-3.079, 7.696, -2.721], [3.079, 4.618, -2.721], [3.079, 7.696, -2.721], [0.0, 7.696, -2.721], [0.0, 10.775, -2.721], [1.539, 10.775, -1.633], [1.539, 1.539, -1.633], [4.618, 7.696, -1.633], [-1.539, 4.618, -1.633], [-1.539, 7.696, -1.633], [4.618, 4.618, -1.633], [1.539, 4.618, -1.633], [1.539, 7.696, -1.633], [-4.618, 6.157, -0.544], [1.539, 3.079, -0.544], [-1.539, 3.079, -0.544], [-1.539, 6.157, -0.544], [-1.539, 9.236, -0.544], [4.618, 6.157, -0.544], [1.539, 6.157, -0.544], [1.539, 9.236, -0.544], [-3.079, 3.079, 0.544], [-3.079, 6.157, 0.544], [0.0, 0.0, 0.544], [0.0, 3.079, 0.544], [0.0, 6.157, 0.544], [0.0, 9.236, 0.544], [3.079, 3.079, 0.544], [3.079, 6.157, 0.544], [-3.079, 4.618, 1.633], [-3.079, 7.696, 1.633], [0.0, 1.539, 1.633], [0.0, 4.618, 1.633], [0.0, 7.696, 1.633], [0.0, 10.775, 1.633], [3.079, 4.618, 1.633], [3.079, 7.696, 1.633], [4.618, 7.696, 2.721], [-1.539, 4.618, 2.721], [-4.618, 4.618, 2.721], [1.539, 1.539, 2.721], [1.539, 4.618, 2.721], [1.539, 7.696, 2.721], [-1.539, 7.696, 2.721], [4.618, 4.618, 2.721], [-1.539, 3.079, 3.81], [-1.539, 6.157, 3.81], [-4.618, 6.157, 3.81], [1.539, 3.079, 3.81], [1.539, 6.157, 3.81], [1.539, 9.236, 3.81], [-1.539, 9.236, 3.81], [4.618, 6.157, 3.81], [-0.0, -0.004, 4.901], [0.003, 3.082, 4.9], [-3.078, 3.074, 4.899], [-3.08, 6.155, 4.899], [3.078, 3.074, 4.901], [3.082, 6.16, 4.9], [0.0, 6.152, 4.899], [-0.002, 9.234, 4.899], [3.082, 4.62, 5.979], [-3.081, 4.611, 5.984], [0.003, 1.543, 5.979], [-0.002, 7.689, 5.984], [-0.008, 10.769, 5.998], [-3.087, 7.69, 6.0], [3.087, 7.698, 6.005], [0.008, 4.619, 6.006], [-4.615, 4.614, 7.076], [-1.536, 7.693, 7.076], [1.528, 7.685, 7.078], [-1.551, 4.606, 7.078], [1.573, 4.619, 7.089], [1.518, 1.538, 7.089], [4.597, 4.617, 7.089], [-1.506, 1.54, 7.089], [1.517, 9.222, 8.159], [-1.562, 6.144, 8.159], [-4.637, 6.143, 8.165], [-1.558, 9.222, 8.165], [1.556, 3.082, 8.163], [4.635, 6.161, 8.164], [-1.52, 3.086, 8.188], [1.558, 6.164, 8.188], [3.059, 8.986, 9.193], [-0.02, 5.907, 9.193], [-0.026, 9.457, 9.218], [-3.105, 6.378, 9.218], [0.05, 3.355, 9.29], [3.128, 6.434, 9.29], [-0.006, 12.068, 9.316], [-3.085, 8.99, 9.316], [-3.402, 4.456, 11.079], [-0.323, 7.535, 11.079], [1.556, 4.99, 11.634], [-1.523, 1.911, 11.634], [-0.697, 10.485, 12.033], [-3.775, 7.407, 12.033], [-1.487, 5.071, 12.592], [1.592, 8.149, 12.592], [3.008, 3.636, 14.263], [-0.071, 0.557, 14.263], [-3.958, 4.437, 14.492], [-0.879, 7.516, 14.492], [-0.132, 3.673, 15.174], [2.946, 6.752, 15.174], [-3.995, 7.552, 15.489], [-0.916, 10.631, 15.489], [-2.616, 3.077, 17.278], [0.462, 6.156, 17.278], [-0.333, 0.798, 17.588], [2.746, 3.877, 17.588], [-2.642, 6.186, 18.196], [0.436, 9.265, 18.196], [-0.363, 3.904, 18.507], [2.716, 6.982, 18.507], [-5.127, 5.603, 20.293], [-2.049, 8.681, 20.293], [-2.848, 3.308, 20.61], [0.231, 6.386, 20.61], [0.995, 2.559, 21.291], [4.073, 5.638, 21.291]]}, "structure_relaxed_in_r2scan": {"lattice_angstrom": [[6.157, 6.157, 0.0], [-6.157, 6.157, 0.0], [1.115, 1.973, 36.933]], "species": ["Ge", "Ge", "Ge", "Ge", "Sr", "Sr", "Sr", "Sr", "Ge", "Ge", "Si", "Si", "Si", "Si", "Si", "Si", "Si", "Si", "C", "C", "C", "C", "C", "C", "C", "C", "Si", "Si", "Si", "Si", "Si", "Si", "Si", "Si", "C", "C", "C", "C", "C", "C", "C", "C", "Si", "Si", "Si", "Si", "Si", "Si", "Si", "Si", "C", "C", "C", "C", "C", "C", "C", "C", "Si", "Si", "Si", "Si", "Si", "Si", "Si", "Si", "C", "C", "C", "C", "C", "C", "C", "C", "Si", "Si", "Si", "Si", "Si", "Si", "Si", "Si", "C", "C", "C", "C", "C", "C", "C", "C", "Si", "Si", "Si", "Si", "Si", "Si", "Si", "Si", "C", "C", "C", "C", "C", "C", "C", "C", "Si", "Si", "Si", "Si", "Si", "Si", "Si", "Si", "C", "C", "C", "C", "C", "C", "C", "C", "Si", "Si", "Si", "Si", "Si", "Si", "Si", "Si", "C", "C", "C", "C", "C", "C", "C", "C", "Si", "Si", "Si", "Si", "Si", "Si", "Si", "Si", "C", "C", "C", "C", "C", "C", "C", "C", "Si", "Si", "Si", "Si", "Si", "Si", "Si", "Si", "Ge", "Ge", "Sr", "Sr", "Sr", "Sr", "Ge", "Ge", "Ge", "Ge", "Sr", "Sr", "Sr", "Sr", "Ge", "Ge", "Ge", "Ge", "Sr", "Sr", "Sr", "Sr", "Ge", "Ge", "Ge", "Ge", "Sr", "Sr", "Sr", "Sr"], "cartesian_positions_angstrom": [[-4.043, 4.521, -15.4], [-0.964, 7.6, -15.4], [3.443, 6.172, -13.759], [0.364, 3.093, -13.76], [-0.271, 10.085, -13.082], [-3.349, 7.006, -13.082], [-2.74, 3.099, -12.723], [0.339, 6.177, -12.723], [-0.146, 1.236, -12.153], [2.932, 4.315, -12.153], [1.333, 10.763, -10.414], [-1.745, 7.684, -10.414], [1.798, 7.75, -10.376], [-1.28, 4.672, -10.376], [-1.343, 10.752, -10.301], [-4.422, 7.673, -10.301], [4.377, 7.692, -10.273], [1.299, 4.614, -10.273], [-1.521, 3.105, -9.259], [1.557, 6.183, -9.259], [1.549, 9.257, -9.252], [-4.631, 6.132, -9.258], [-1.552, 9.211, -9.258], [-1.53, 6.178, -9.252], [4.606, 6.142, -9.243], [1.527, 3.064, -9.243], [-3.077, 3.116, -8.172], [0.002, 6.195, -8.172], [0.006, 9.213, -8.177], [-3.073, 6.135, -8.177], [3.072, 6.146, -8.155], [-0.006, 3.067, -8.155], [3.081, 3.081, -8.161], [0.003, 0.002, -8.161], [3.083, 7.707, -7.089], [0.004, 4.628, -7.09], [-0.003, 10.767, -7.087], [-3.082, 7.688, -7.087], [-0.004, 1.535, -7.069], [0.005, 7.703, -7.063], [3.075, 4.614, -7.069], [-3.073, 4.624, -7.064], [1.537, 10.774, -5.989], [-1.532, 4.623, -5.988], [-1.542, 7.696, -5.989], [1.546, 7.702, -5.988], [4.613, 7.698, -5.987], [-1.537, 10.772, -5.988], [-4.616, 7.694, -5.988], [1.534, 4.619, -5.987], [-1.538, 3.081, -4.9], [-1.538, 6.159, -4.897], [-4.619, 6.156, -4.899], [1.538, 3.078, -4.9], [1.541, 6.159, -4.9], [1.54, 9.238, -4.898], [-1.541, 9.235, -4.899], [4.617, 6.156, -4.9], [0.0, 0.0, -3.81], [0.0, 3.079, -3.81], [-3.079, 3.079, -3.81], [-3.079, 6.157, -3.81], [3.079, 3.079, -3.81], [3.079, 6.157, -3.81], [0.0, 6.157, -3.81], [0.0, 9.236, -3.81], [0.0, 1.539, -2.721], [0.0, 4.618, -2.721], [-3.079, 4.618, -2.721], [-3.079, 7.696, -2.721], [3.079, 4.618, -2.721], [3.079, 7.696, -2.721], [0.0, 7.696, -2.721], [0.0, 10.775, -2.721], [1.539, 10.775, -1.633], [1.539, 1.539, -1.633], [4.618, 7.696, -1.633], [-1.539, 4.618, -1.633], [-1.539, 7.696, -1.633], [4.618, 4.618, -1.633], [1.539, 4.618, -1.633], [1.539, 7.696, -1.633], [-4.618, 6.157, -0.544], [1.539, 3.079, -0.544], [-1.539, 3.079, -0.544], [-1.539, 6.157, -0.544], [-1.539, 9.236, -0.544], [4.618, 6.157, -0.544], [1.539, 6.157, -0.544], [1.539, 9.236, -0.544], [-3.079, 3.079, 0.544], [-3.079, 6.157, 0.544], [0.0, 0.0, 0.544], [0.0, 3.079, 0.544], [0.0, 6.157, 0.544], [0.0, 9.236, 0.544], [3.079, 3.079, 0.544], [3.079, 6.157, 0.544], [-3.079, 4.618, 1.633], [-3.079, 7.696, 1.633], [0.0, 1.539, 1.633], [0.0, 4.618, 1.633], [0.0, 7.696, 1.633], [0.0, 10.775, 1.633], [3.079, 4.618, 1.633], [3.079, 7.696, 1.633], [4.618, 7.696, 2.721], [-1.539, 4.618, 2.721], [-4.618, 4.618, 2.721], [1.539, 1.539, 2.721], [1.539, 4.618, 2.721], [1.539, 7.696, 2.721], [-1.539, 7.696, 2.721], [4.618, 4.618, 2.721], [-1.539, 3.079, 3.81], [-1.539, 6.157, 3.81], [-4.618, 6.157, 3.81], [1.539, 3.079, 3.81], [1.539, 6.157, 3.81], [1.539, 9.236, 3.81], [-1.539, 9.236, 3.81], [4.618, 6.157, 3.81], [-0.001, -0.003, 4.899], [0.004, 3.084, 4.898], [-3.078, 3.073, 4.897], [-3.081, 6.16, 4.898], [3.078, 3.076, 4.899], [3.082, 6.163, 4.898], [0.001, 6.152, 4.897], [-0.002, 9.238, 4.898], [3.085, 4.622, 5.974], [-3.082, 4.614, 5.978], [0.006, 1.543, 5.974], [-0.004, 7.693, 5.978], [-0.007, 10.771, 5.997], [-3.086, 7.692, 5.997], [3.088, 7.699, 5.999], [0.01, 4.621, 5.999], [-4.614, 4.62, 7.07], [-1.536, 7.699, 7.07], [1.528, 7.689, 7.065], [-1.551, 4.61, 7.065], [1.576, 4.619, 7.081], [1.517, 1.543, 7.086], [4.596, 4.622, 7.086], [-1.502, 1.54, 7.081], [1.524, 9.223, 8.151], [-1.554, 6.144, 8.151], [-4.642, 6.142, 8.168], [-1.563, 9.221, 8.167], [1.561, 3.087, 8.16], [4.64, 6.165, 8.16], [-1.513, 3.095, 8.168], [1.565, 6.174, 8.168], [3.074, 8.993, 9.181], [-0.004, 5.915, 9.181], [-0.022, 9.43, 9.21], [-3.1, 6.351, 9.21], [0.054, 3.336, 9.284], [3.133, 6.415, 9.284], [-0.011, 12.105, 9.323], [-3.09, 9.027, 9.323], [-3.375, 4.468, 11.06], [-0.297, 7.546, 11.06], [1.568, 4.948, 11.626], [-1.51, 1.869, 11.626], [-0.678, 10.496, 11.992], [-3.757, 7.418, 11.992], [-1.513, 4.964, 12.664], [1.566, 8.042, 12.664], [3.003, 3.636, 14.302], [-0.076, 0.558, 14.302], [-3.985, 4.399, 14.481], [-0.907, 7.477, 14.481], [-0.138, 3.691, 15.188], [2.94, 6.77, 15.188], [-3.993, 7.536, 15.519], [-0.914, 10.614, 15.519], [-2.64, 3.1, 17.296], [0.438, 6.179, 17.296], [-0.35, 0.804, 17.611], [2.729, 3.882, 17.611], [-2.679, 6.213, 18.219], [0.399, 9.291, 18.219], [-0.382, 3.922, 18.534], [2.696, 7.0, 18.534], [-5.184, 5.653, 20.311], [-2.105, 8.731, 20.311], [-2.872, 3.351, 20.642], [0.206, 6.429, 20.642], [0.915, 2.586, 21.352], [3.993, 5.664, 21.352]]}}, {"contact_face": "(111)", "contact_strains_percent": [3.0, -2.6], "area_angstrom2": 75.8, "formula": "C72Ge20Si81Sr19", "electron_barrier_eV": -0.09, "hole_barrier_eV": 2.31, "interface_energy_J_per_m2": 1.93, "rough_electron_barriers_at_the_semiconductors_upper_and_lower_faces_from_the_field_in_its_middle_eV": [0.34, -0.51], "k_mesh": [4, 2, 1], "largest_force_eV_per_angstrom": 0.081, "relaxation_settled": true, "thickest_mixed_layer_angstrom": 0.0, "contact_atoms": 39, "contact_atoms_over_3.6_angstrom_from_the_semiconductors": 25, "structure_from_the_learned_potential": {"lattice_angstrom": [[-6.157, 0.0, 0.0], [-3.079, -12.314, 0.0], [-2.032, 4.65, 37.317]], "species": ["Sr", "Ge", "Sr", "Ge", "Ge", "Ge", "Sr", "Sr", "Sr", "Ge", "Ge", "Ge", "Si", "Si", "Si", "Si", "Si", "Si", "Si", "Si", "Si", "C", "C", "C", "C", "C", "C", "C", "C", "Si", "Si", "Si", "Si", "Si", "Si", "Si", "Si", "C", "C", "C", "C", "C", "C", "C", "C", "Si", "Si", "Si", "Si", "Si", "Si", "Si", "Si", "C", "C", "C", "C", "C", "C", "C", "C", "Si", "Si", "Si", "Si", "Si", "Si", "Si", "Si", "C", "C", "C", "C", "C", "C", "C", "C", "Si", "Si", "Si", "Si", "Si", "Si", "Si", "Si", "C", "C", "C", "C", "C", "C", "C", "C", "Si", "Si", "Si", "Si", "Si", "Si", "Si", "Si", "C", "C", "C", "C", "C", "C", "C", "C", "Si", "Si", "Si", "Si", "Si", "Si", "Si", "Si", "C", "C", "C", "C", "C", "C", "C", "C", "Si", "Si", "Si", "Si", "Si", "Si", "Si", "Si", "C", "C", "C", "C", "C", "C", "C", "C", "Si", "Si", "Si", "Si", "Si", "Si", "Si", "Si", "C", "C", "C", "C", "C", "C", "C", "C", "Si", "Si", "Si", "Si", "Si", "Si", "Si", "Si", "Ge", "Ge", "Sr", "Ge", "Sr", "Sr", "Sr", "Sr", "Ge", "Sr", "Sr", "Ge", "Ge", "Ge", "Sr", "Ge", "Ge", "Sr", "Sr", "Sr", "Sr", "Ge", "Ge", "Ge", "Ge", "Sr", "Sr"], "cartesian_positions_angstrom": [[-4.696, -8.108, -16.26], [-3.178, -5.391, -16.216], [-3.035, -2.179, -16.03], [-4.453, -11.632, -15.572], [-6.342, -8.784, -13.732], [-3.236, -0.052, -13.747], [-6.176, -1.588, -13.405], [-3.236, -9.682, -13.065], [-3.028, -5.315, -13.138], [-6.187, -10.617, -12.067], [-3.028, -2.054, -12.174], [-6.153, -4.791, -12.102], [-6.19, -7.266, -11.915], [-7.95, -10.76, -10.332], [-4.374, -10.757, -10.326], [-4.833, -1.58, -10.388], [-1.297, -1.569, -10.381], [-4.394, -7.644, -10.315], [-7.933, -7.639, -10.302], [-4.387, -4.633, -10.309], [-1.761, -4.628, -10.302], [-1.521, -0.009, -9.314], [-4.634, -0.018, -9.325], [-4.6, -9.214, -9.269], [-7.73, -9.217, -9.273], [-4.614, -3.084, -9.265], [-1.53, -3.075, -9.266], [-4.593, -6.143, -9.208], [-1.572, -6.14, -9.199], [-6.159, -12.31, -8.228], [-6.166, -9.224, -8.205], [-6.152, -0.013, -8.169], [-6.16, -6.156, -8.165], [-3.072, -3.046, -8.167], [-6.153, -3.104, -8.166], [-3.081, -9.223, -8.133], [-3.082, -6.139, -8.09], [-6.153, -10.773, -7.128], [-3.077, -1.511, -7.103], [-6.158, -7.702, -7.095], [-6.155, -1.548, -7.093], [-3.084, -10.783, -7.09], [-6.156, -4.623, -7.075], [-3.081, -4.582, -7.061], [-3.083, -7.695, -7.05], [-4.625, -10.778, -5.994], [-7.69, -10.779, -6.003], [-1.539, -1.535, -5.994], [-4.615, -1.531, -5.993], [-7.69, -7.702, -5.982], [-4.628, -7.698, -5.979], [-4.62, -4.61, -5.975], [-1.537, -4.611, -5.977], [-7.693, -9.244, -4.906], [-1.538, -6.159, -4.902], [-1.539, -3.072, -4.901], [-4.622, -9.238, -4.904], [-4.62, -6.156, -4.899], [-4.619, -3.069, -4.901], [-4.617, 0.005, -4.907], [-1.541, -0.001, -4.907], [-6.157, -12.314, -3.81], [-6.157, -9.236, -3.81], [-6.157, -6.157, -3.81], [-3.079, -12.314, -3.81], [-3.079, -9.236, -3.81], [-3.079, -6.157, -3.81], [-3.079, -3.079, -3.81], [-6.157, -3.079, -3.81], [-6.157, -10.775, -2.721], [-6.157, -7.696, -2.721], [-6.157, -4.618, -2.721], [-3.079, -10.775, -2.721], [-3.079, -7.696, -2.721], [-3.079, -4.618, -2.721], [-3.079, -1.539, -2.721], [-6.157, -1.539, -2.721], [-1.539, -1.539, -1.633], [-4.618, -10.775, -1.633], [-4.618, -7.696, -1.633], [-4.618, -1.539, -1.633], [-7.696, -10.775, -1.633], [-7.696, -7.696, -1.633], [-1.539, -4.618, -1.633], [-4.618, -4.618, -1.633], [-1.539, 0.0, -0.544], [-4.618, -9.236, -0.544], [-4.618, -6.157, -0.544], [-4.618, 0.0, -0.544], [-7.696, -9.236, -0.544], [-1.539, -6.157, -0.544], [-1.539, -3.079, -0.544], [-4.618, -3.079, -0.544], [-6.157, -3.079, 0.544], [-3.079, -12.314, 0.544], [-3.079, -9.236, 0.544], [-3.079, -3.079, 0.544], [-6.157, -12.314, 0.544], [-6.157, -9.236, 0.544], [-6.157, -6.157, 0.544], [-3.079, -6.157, 0.544], [-6.157, -1.539, 1.633], [-3.079, -10.775, 1.633], [-3.079, -7.696, 1.633], [-3.079, -1.539, 1.633], [-6.157, -10.775, 1.633], [-6.157, -7.696, 1.633], [-6.157, -4.618, 1.633], [-3.079, -4.618, 1.633], [-4.618, -4.618, 2.721], [-4.618, -1.539, 2.721], [-7.696, -10.775, 2.721], [-1.539, -4.618, 2.721], [-1.539, -1.539, 2.721], [-4.618, -10.775, 2.721], [-4.618, -7.696, 2.721], [-7.696, -7.696, 2.721], [-4.618, -3.079, 3.81], [-7.696, -12.314, 3.81], [-7.696, -9.236, 3.81], [-1.539, -3.079, 3.81], [-4.618, -12.314, 3.81], [-4.618, -9.236, 3.81], [-4.618, -6.157, 3.81], [-1.539, -6.157, 3.81], [-3.072, -6.138, 4.913], [-3.077, -3.103, 4.907], [-6.152, -12.312, 4.882], [-6.163, -6.136, 4.915], [-6.16, -3.094, 4.914], [-3.083, -12.316, 4.883], [-3.078, -9.229, 4.882], [-6.155, -9.223, 4.884], [-6.154, -10.769, 5.956], [-3.076, -10.773, 5.959], [-3.072, -7.685, 5.972], [-6.156, -7.681, 5.98], [-6.175, -1.549, 5.977], [-3.066, -1.556, 5.955], [-6.17, -4.618, 6.076], [-3.074, -4.618, 6.071], [-4.612, -1.518, 7.001], [-4.615, -10.784, 7.026], [-4.61, -7.675, 7.042], [-7.697, -7.694, 7.052], [-7.692, -10.768, 7.035], [-1.553, -1.558, 7.069], [-4.619, -4.618, 7.187], [-1.549, -4.629, 7.22], [-4.598, -9.24, 8.063], [-4.62, -12.317, 8.088], [-7.694, -12.293, 8.083], [-7.688, -9.251, 8.117], [-4.631, -2.991, 8.133], [-1.553, -6.222, 8.254], [-4.62, -6.208, 8.265], [-1.568, -3.065, 8.359], [-3.075, -0.124, 9.154], [-3.102, -9.116, 9.148], [-6.154, -0.209, 9.146], [-6.104, -9.013, 9.12], [-3.222, -2.628, 9.318], [-6.176, -6.546, 9.352], [-6.068, -2.607, 9.29], [-3.082, -6.551, 9.372], [-5.76, -10.62, 10.913], [-3.25, -10.95, 10.942], [-1.577, -4.3, 11.288], [-4.758, -3.42, 11.288], [-3.608, -0.842, 12.287], [-7.859, -8.481, 11.699], [-4.672, -6.557, 12.174], [-9.613, -11.758, 14.195], [-7.844, -2.416, 14.332], [-4.808, -3.352, 14.913], [-6.267, -9.478, 15.219], [-3.287, -0.473, 15.341], [-4.74, -6.615, 15.555], [-9.357, -8.437, 14.469], [-7.85, -5.727, 14.977], [-5.003, -11.746, 17.298], [-3.437, -5.629, 17.594], [-9.619, -8.898, 17.629], [-8.117, -2.722, 17.5], [-4.999, -0.408, 18.028], [-6.418, -6.672, 18.485], [-6.486, -9.89, 18.467], [-5.011, -3.768, 18.347], [-5.098, -8.975, 20.586], [-3.708, -2.651, 20.24], [-3.491, -6.0, 20.971], [-2.138, 0.111, 20.62]]}, "structure_relaxed_in_r2scan": {"lattice_angstrom": [[-6.157, 0.0, 0.0], [-3.079, -12.314, 0.0], [-2.077, 4.699, 37.391]], "species": ["Sr", "Ge", "Sr", "Ge", "Ge", "Ge", "Sr", "Sr", "Sr", "Ge", "Ge", "Ge", "Si", "Si", "Si", "Si", "Si", "Si", "Si", "Si", "Si", "C", "C", "C", "C", "C", "C", "C", "C", "Si", "Si", "Si", "Si", "Si", "Si", "Si", "Si", "C", "C", "C", "C", "C", "C", "C", "C", "Si", "Si", "Si", "Si", "Si", "Si", "Si", "Si", "C", "C", "C", "C", "C", "C", "C", "C", "Si", "Si", "Si", "Si", "Si", "Si", "Si", "Si", "C", "C", "C", "C", "C", "C", "C", "C", "Si", "Si", "Si", "Si", "Si", "Si", "Si", "Si", "C", "C", "C", "C", "C", "C", "C", "C", "Si", "Si", "Si", "Si", "Si", "Si", "Si", "Si", "C", "C", "C", "C", "C", "C", "C", "C", "Si", "Si", "Si", "Si", "Si", "Si", "Si", "Si", "C", "C", "C", "C", "C", "C", "C", "C", "Si", "Si", "Si", "Si", "Si", "Si", "Si", "Si", "C", "C", "C", "C", "C", "C", "C", "C", "Si", "Si", "Si", "Si", "Si", "Si", "Si", "Si", "C", "C", "C", "C", "C", "C", "C", "C", "Si", "Si", "Si", "Si", "Si", "Si", "Si", "Si", "Ge", "Ge", "Sr", "Ge", "Sr", "Sr", "Sr", "Sr", "Ge", "Sr", "Sr", "Ge", "Ge", "Ge", "Sr", "Ge", "Ge", "Sr", "Sr", "Sr", "Sr", "Ge", "Ge", "Ge", "Ge", "Sr", "Sr"], "cartesian_positions_angstrom": [[-4.733, -8.108, -16.326], [-3.214, -5.379, -16.218], [-3.096, -2.194, -16.093], [-4.47, -11.645, -15.602], [-6.381, -8.789, -13.772], [-3.259, -0.073, -13.79], [-6.195, -1.582, -13.469], [-3.269, -9.715, -13.103], [-2.983, -5.365, -13.172], [-6.214, -10.624, -12.127], [-3.034, -2.075, -12.188], [-6.137, -4.77, -12.098], [-6.189, -7.26, -11.968], [-7.911, -10.76, -10.369], [-4.429, -10.764, -10.366], [-4.796, -1.575, -10.414], [-1.344, -1.579, -10.403], [-4.428, -7.651, -10.345], [-7.892, -7.646, -10.327], [-4.404, -4.639, -10.317], [-1.736, -4.635, -10.307], [-1.525, -0.015, -9.321], [-4.632, -0.012, -9.325], [-4.601, -9.222, -9.28], [-7.721, -9.223, -9.277], [-4.613, -3.08, -9.275], [-1.532, -3.08, -9.265], [-4.592, -6.154, -9.214], [-1.569, -6.15, -9.202], [-6.158, -12.314, -8.232], [-6.16, -9.228, -8.204], [-6.156, -0.017, -8.182], [-6.157, -6.162, -8.166], [-3.075, -3.048, -8.173], [-6.151, -3.11, -8.174], [-3.082, -9.227, -8.144], [-3.081, -6.148, -8.1], [-6.157, -10.778, -7.124], [-3.078, -1.516, -7.1], [-6.157, -7.706, -7.089], [-6.155, -1.552, -7.098], [-3.079, -10.786, -7.094], [-6.154, -4.627, -7.075], [-3.079, -4.589, -7.065], [-3.08, -7.701, -7.051], [-4.625, -10.78, -6.002], [-7.69, -10.78, -6.002], [-1.539, -1.535, -5.998], [-4.616, -1.534, -5.997], [-7.69, -7.702, -5.982], [-4.626, -7.702, -5.98], [-4.619, -4.611, -5.98], [-1.537, -4.611, -5.982], [-7.693, -9.243, -4.906], [-1.538, -6.157, -4.903], [-1.538, -3.072, -4.904], [-4.621, -9.244, -4.906], [-4.619, -6.157, -4.902], [-4.618, -3.071, -4.903], [-4.617, 0.001, -4.909], [-1.54, 0.001, -4.91], [-6.157, -12.314, -3.81], [-6.157, -9.236, -3.81], [-6.157, -6.157, -3.81], [-3.079, -12.314, -3.81], [-3.079, -9.236, -3.81], [-3.079, -6.157, -3.81], [-3.079, -3.079, -3.81], [-6.157, -3.079, -3.81], [-6.157, -10.775, -2.721], [-6.157, -7.696, -2.721], [-6.157, -4.618, -2.721], [-3.079, -10.775, -2.721], [-3.079, -7.696, -2.721], [-3.079, -4.618, -2.721], [-3.079, -1.539, -2.721], [-6.157, -1.539, -2.721], [-1.539, -1.539, -1.633], [-4.618, -10.775, -1.633], [-4.618, -7.696, -1.633], [-4.618, -1.539, -1.633], [-7.696, -10.775, -1.633], [-7.696, -7.696, -1.633], [-1.539, -4.618, -1.633], [-4.618, -4.618, -1.633], [-1.539, 0.0, -0.544], [-4.618, -9.236, -0.544], [-4.618, -6.157, -0.544], [-4.618, 0.0, -0.544], [-7.696, -9.236, -0.544], [-1.539, -6.157, -0.544], [-1.539, -3.079, -0.544], [-4.618, -3.079, -0.544], [-6.157, -3.079, 0.544], [-3.079, -12.314, 0.544], [-3.079, -9.236, 0.544], [-3.079, -3.079, 0.544], [-6.157, -12.314, 0.544], [-6.157, -9.236, 0.544], [-6.157, -6.157, 0.544], [-3.079, -6.157, 0.544], [-6.157, -1.539, 1.633], [-3.079, -10.775, 1.633], [-3.079, -7.696, 1.633], [-3.079, -1.539, 1.633], [-6.157, -10.775, 1.633], [-6.157, -7.696, 1.633], [-6.157, -4.618, 1.633], [-3.079, -4.618, 1.633], [-4.618, -4.618, 2.721], [-4.618, -1.539, 2.721], [-7.696, -10.775, 2.721], [-1.539, -4.618, 2.721], [-1.539, -1.539, 2.721], [-4.618, -10.775, 2.721], [-4.618, -7.696, 2.721], [-7.696, -7.696, 2.721], [-4.618, -3.079, 3.81], [-7.696, -12.314, 3.81], [-7.696, -9.236, 3.81], [-1.539, -3.079, 3.81], [-4.618, -12.314, 3.81], [-4.618, -9.236, 3.81], [-4.618, -6.157, 3.81], [-1.539, -6.157, 3.81], [-3.072, -6.146, 4.918], [-3.075, -3.102, 4.917], [-6.148, -12.311, 4.888], [-6.16, -6.145, 4.922], [-6.16, -3.1, 4.92], [-3.084, -12.312, 4.889], [-3.077, -9.232, 4.894], [-6.155, -9.232, 4.895], [-6.15, -10.776, 5.962], [-3.07, -10.776, 5.963], [-3.069, -7.689, 5.97], [-6.152, -7.69, 5.976], [-6.171, -1.546, 5.963], [-3.06, -1.548, 5.956], [-6.164, -4.622, 6.072], [-3.071, -4.625, 6.066], [-4.61, -1.509, 6.994], [-4.608, -10.781, 7.043], [-4.605, -7.679, 7.056], [-7.69, -7.693, 7.068], [-7.686, -10.772, 7.05], [-1.541, -1.552, 7.071], [-4.614, -4.632, 7.19], [-1.543, -4.643, 7.224], [-4.592, -9.242, 8.081], [-4.611, -12.317, 8.096], [-7.684, -12.301, 8.095], [-7.678, -9.254, 8.113], [-4.615, -2.986, 8.112], [-1.542, -6.228, 8.262], [-4.61, -6.218, 8.257], [-1.548, -3.062, 8.34], [-3.059, -0.14, 9.178], [-3.079, -9.101, 9.166], [-6.151, -0.203, 9.167], [-6.108, -9.046, 9.152], [-3.201, -2.628, 9.288], [-6.157, -6.524, 9.38], [-6.045, -2.621, 9.273], [-3.078, -6.516, 9.39], [-5.802, -10.704, 10.968], [-3.242, -10.898, 10.953], [-1.55, -4.275, 11.304], [-4.682, -3.619, 11.119], [-3.982, -0.81, 12.186], [-7.805, -8.372, 11.738], [-4.65, -6.461, 12.252], [-9.897, -11.575, 14.15], [-7.943, -2.306, 14.242], [-4.882, -3.302, 14.962], [-6.478, -9.426, 15.303], [-3.408, -0.448, 15.338], [-4.809, -6.548, 15.589], [-9.541, -8.426, 14.497], [-7.915, -5.689, 14.974], [-5.125, -11.687, 17.309], [-3.486, -5.562, 17.625], [-9.749, -8.847, 17.665], [-8.225, -2.647, 17.464], [-5.1, -0.385, 18.056], [-6.509, -6.613, 18.481], [-6.601, -9.839, 18.518], [-5.096, -3.706, 18.374], [-5.207, -8.892, 20.627], [-3.78, -2.602, 20.261], [-3.554, -5.904, 20.95], [-2.22, 0.154, 20.612]]}}], "notes_on_the_results": {"notes": ["at electron barriers under 0.02 eV the Fermi level is inside r²SCAN's own conduction band, whose electrons may hold the barrier up", "the search could add or remove atoms at the chemical potentials given, as if from a reservoir, and the interface energy includes what that gained; had the two crystals been their only source, with pure elements left over, the same cells would give 2.20 J/m², or less if those elements reacted in turn"]}, "run_times": ["structure search with the learned potential PET-MAD, 5 runs (160 to 202 atoms): 453 to 847 s each on 16 vCPUs (AMD EPYC, Intel Xeon).", "r²SCAN relaxation in our DFT code, 4 runs (191 to 202 atoms): 157 to 265 s each on 16 vCPUs (AMD EPYC, Intel Xeon).", "r²SCAN single point in our DFT code (202 atoms): 415 s on 16 vCPUs (AMD EPYC).", "r²SCAN single point in our DFT code, 3 runs (191 to 192 atoms): 95 to 291 s each on 16 vCPUs (Intel Xeon)."]}